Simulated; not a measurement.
{"formula": "Ti3Pd5", "space_group": "P4/mmm", "property": "orbital make-up of the electronic states", "method": {"name": "r²SCAN, with Löwdin's projections of the states", "program": "our DFT code", "known_error": "In our tests on 61 crystals, our DFT code and VASP agreed within 0.05 eV on a centre and 1 point on a share nine times in ten, but another choice of orbitals often changes a share by 10 to 60% of itself, and typically moves a centre by 0.1 eV, or by 0.3 for an early metal's d and 0.7 for a metal's p."}, "notes": ["Our DFT code projects the states on free atoms' orbitals, made orthogonal by Löwdin's method, and our own script averages over energy, so counts and shares are approximate.", "A shell's centre is the mean energy of the middle 80% of its filled states, over all its element's atoms, and its marks are the means around their 10% and 90% points. Its count includes its share of the bonds, so a formally empty shell has one too.", "Energies are from the Fermi level, and states are counted down to −12 eV, or −17 for Ti 3d. A shell may have gaps between its marks, so its centre is a mean and needn't be a level. Weight in a distant band can pull a mark far out, and the centre too.", "Densities of states are of both spins, and are converged to about 5%, except beside narrow peaks and in dips. Those at the Fermi level are averaged over about 0.1 eV, so beside a steep edge they take in its tail.", "The rest of the states lies in shells that aren't named, such as most elements' outer s, or in no orbital, as between the atoms. Most metals' empty p shells aren't projected on, so their neighbours' counts and shares take in part of that weight."], "values": {"filled_shells": {"Ti 3d": {"electrons_per_atom": 2.7, "centre_eV": -2.26, "lower_mark_eV": -4.9, "upper_mark_eV": -0.3}, "Pd 4d": {"electrons_per_atom": 9.2, "centre_eV": -3.55, "lower_mark_eV": -5.0, "upper_mark_eV": -1.8}}, "states_at_the_fermi_level_per_eV_per_atom": 0.57, "mean_states_per_eV_per_atom_in_ranges_from_the_fermi_level": {"−1.5 to 0 eV": 0.64, "−0.3 to 0 eV": 0.64, "0 to 0.3 eV": 0.7, "0 to 1.5 eV": 1.02}, "shares_at_the_fermi_level_percent": {"Ti 3d": 59, "Pd 4d": 18, "the rest": 24}, "states_at_the_fermi_level_per_eV_per_atom_of_its_element": {"Ti 3d": 0.89, "Pd 4d": 0.16}}, "structure": {"cell": {"a": 3.279, "c": 11.428}, "sites": [["Ti", "1a", 0, 0, 0], ["Ti", "2h", 0.5, 0.5, 0.3629], ["Pd", "1b", 0, 0, 0.5], ["Pd", "2g", 0, 0, 0.2576], ["Pd", "2h", 0.5, 0.5, 0.1196]], "relaxed_in": "r²SCAN", "starting_structure": "a calculated one from the Materials Project"}, "ground_state": {"method": "r²SCAN", "program": "our DFT code", "energy_above_hull_meV_per_atom": 0, "magnetic_order": "none"}, "notes_on_the_results": {"notes": ["Within 1.5 eV of the Fermi level the density of states, per eV and atom and averaged over about 0.1 eV, is highest (1.65) at the upper end of that range. Within 1.5 eV of the Fermi level it is lowest (0.50) at −0.90 eV."]}, "run_times": {"this_property": ["Our DFT code, r²SCAN single point with density of states (8 atoms, 363 k-points, 2,400-point k-mesh for the density of states): 13 s on 16 vCPUs (Intel Xeon)."]}}